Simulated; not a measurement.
{"formula": "Rb2Mo3O9(SeO3)", "space_group": "P6_3", "property": "spin–orbit splittings at the band edges", "method": {"name": "r²SCAN with spin–orbit coupling", "program": "dft", "known_error": "In our tests on 11 semiconductors with no atom heavier than tellurium, r²SCAN's split-off energies were typically 5% under the measured ones (in Carrier and Wei, arXiv:cond-mat/0403409), while its gaps are usually too narrow, and its spin splittings have had only one test against measurement (Sakano et al., arXiv:1205.3005)."}, "notes": ["The bands, and so the gap, were made self-consistent with spin–orbit coupling, with no atom moved.", "Coordinates of k are in the reciprocal axes of the conventional cell.", "The remaining notes are on the crystal's structure and ground state.", "The gap in r²SCAN is typically 20 to 30% too narrow, by our tests."], "values": {"r²SCAN_gap_without_the_coupling_eV": 2.89, "r²SCAN_gap_with_the_coupling_eV": 2.85, "valence_top_at": "Γ", "conduction_bottom_at": "near k = (0, 0, 0.33)", "valence_spin_splitting_meV": 0, "valence_spin_splitting_coefficient_α_eV_Å": "under 0.05", "conduction_spin_splitting_meV": 5, "conduction_spin_splitting_coefficient_α_eV_Å": "under 0.05"}, "structure": {"cell": {"a": 7.301, "c": 12.08}, "sites": [["Rb", "2b", "1/3", "2/3", 0], ["Rb", "2b", "1/3", "2/3", 0.3837], ["Mo", "6c", 0.1341, 0.3396, 0.6662], ["Se", "2a", 0, 0, 0.4359], ["O", "6c", 0.0868, 0.5472, 0.6193], ["O", "6c", 0.1178, 0.8723, 0.4958], ["O", "6c", 0.1223, 0.252, 0.1789], ["O", "6c", 0.2015, 0.405, 0.802]], "relaxed_in": "r²SCAN", "starting_structure": "a calculated one from the Materials Project"}, "ground_state": {"method": "r²SCAN", "program": "dft", "energy_above_hull_meV_per_atom": 0, "magnetic_order": "none"}, "notes_on_the_results": {"notes": ["Without the coupling, neither edge is a threefold level that lies clear of the other bands, so no split-off energy is given.", "Spins at the valence edge: the band's two branches lie within 1 meV of each other. Near Γ they have no splitting that is linear in k, or one with a coefficient under 0.05 eV Å. The fit gives about 0.009, which is too small to be resolved here.", "Spins at the conduction edge: the band's two branches lie 5.2 meV apart. The edge lies 0.087 Å⁻¹ from A, where time reversal makes them meet, and 1.2 meV lower than the band there. Near A they have no splitting that is linear in k, or one with a coefficient under 0.05 eV Å. The fit gives about 0.030, which is too small to be resolved here."]}, "run_times": {"this_property": ["r²SCAN+SOC single point with band energies (36 atoms, 32 k-points, with a search for the band edges over many further k-points): 1.9 min on 16 vCPUs (AMD EPYC)."]}}